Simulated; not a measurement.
{"formula": "Sr2Pd3AgAs4", "space_group": "P-4m2", "property": "electric field gradients and quadrupole couplings", "method": {"name": "r²SCAN", "program": "dft", "known_error": "In our tests on 74 crystals, 83 quadrupole couplings of various elements lay typically 10% from the measured ones, and within 25% four times in five, though small ones can be far off."}, "notes": ["The gradients are for atoms at rest. Vzz is the tensor's principal value of largest size. A coupling is the size of eQVzz/h, for the isotope's tabulated quadrupole moment Q (Stone, IAEA, INDC(NDS)-0833, 2021). A site's number counts its element's sites in the structure's order."], "caution": "Some of these results are doubtful; see the notes after them.", "structure": {"cell": {"a": 4.459, "c": 10.284}, "sites": [["Sr", "2g", 0, 0.5, 0.2529], ["Pd", "1a", 0, 0, 0], ["Pd", "2g", 0, 0.5, 0.6161], ["Ag", "1b", 0.5, 0.5, 0], ["As", "1c", 0.5, 0.5, 0.5], ["As", "1d", 0, 0, 0.5], ["As", "2g", 0, 0.5, 0.859]], "relaxed_in": "r²SCAN", "starting_structure": "a calculated one from the Alexandria database"}, "values": {"sites": {"Sr": {"Vzz_1e21_V_per_m2": 0.84, "asymmetry": 0.93, "isotope": "87Sr", "quadrupole_coupling_size_MHz": 6.2, "highest_NQR_line_MHz": 0.957}, "Pd1": {"Vzz_1e21_V_per_m2": null}, "Pd2": {"Vzz_1e21_V_per_m2": null}, "Ag": {"Vzz_1e21_V_per_m2": 0.8, "asymmetry": 0.0}, "As1": {"Vzz_1e21_V_per_m2": -11.5, "asymmetry": 0.0, "Vzz_axis": "along c", "isotope": "75As", "quadrupole_coupling_size_MHz": 86.3, "highest_NQR_line_MHz": 43.1}, "As2": {"Vzz_1e21_V_per_m2": -11.4, "asymmetry": 0.0, "Vzz_axis": "along c", "isotope": "75As", "quadrupole_coupling_size_MHz": 85.4, "highest_NQR_line_MHz": 42.7}, "As3": {"Vzz_1e21_V_per_m2": 1.96, "asymmetry": 0.98, "isotope": "75As", "quadrupole_coupling_size_MHz": 14.7, "highest_NQR_line_MHz": 8.47}}}, "ground_state": {"method": "r²SCAN", "program": "dft", "energy_above_hull_meV_per_atom": 21, "magnetic_order": "none"}, "notes_on_the_results": {"notes": ["In 10²¹ V/m², Vzz comes out as +0.7 (asymmetry 0.00) at Pd1 and −2.91 (asymmetry 0.34) at Pd2. That isn't given as a value, since it's what is left of large parts that cancel, on which our codes have disagreed.", "By Löwdin's projections, As1's p orbital along the axis of Vzz holds 1.30 electrons, and the two across it 1.10 each on average; As2's p orbital along the axis of Vzz holds 1.30 electrons, and the two across it 1.10 each on average; As3's p orbital along the axis of Vzz holds 1.24 electrons, and the two across it 1.30 each on average. These counts move charge from anions to cations, so they compare only between sites with like neighbours, and to about 0.03 electron. In our tests an imbalance of under 0.2 electron followed the gradient poorly.", "At Sr and Ag, a coarser mesh of k-points may change the gradient by up to a quarter, or by 0.04 × 10²¹ V/m² where it is small.", "Where the asymmetry is near 1, Vzz's sign and axis say little."]}, "run_times": {"this_property": ["r²SCAN single point with electric field gradients, 2 runs (10 atoms): 22 s (968 k-points) and 27 s (1,960 k-points) on 16 vCPUs (AMD EPYC).", "r²SCAN single point (10 atoms, 432 k-points): 43 s on 4 vCPUs (AMD EPYC).", "Together these used 16 vCPU-minutes."]}}